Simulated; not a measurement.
{"formula": "Ba3AlBi3", "space_group": "Cmce", "property": "refractive index and optical absorption", "method": {"name": "r²SCAN with spin–orbit coupling, by independent particles, with the shift that would give HSE06's gap without the coupling, and without excitons, local fields or phonons", "program": "dft"}, "notes": ["Optical spectrum by independent particles, in the DFT code with r²SCAN and spin–orbit coupling, on the structure that r²SCAN+rVV10 relaxed, without excitons, local fields or phonons. Each transition is smeared by 0.1 eV, which limits how well an onset is placed.", "The remaining notes are on the crystal's structure and ground state.", "The ground state's band edges weren't searched for again with spin–orbit coupling, so its gap with that may be too wide. The ground state's two gaps alone don't show whether spin–orbit coupling has inverted the bands.", "Without spin–orbit coupling, the gap in r²SCAN+rVV10 of a compound of Pb, Bi or Po can be far wider than the real one, as it is in PbTe and Bi₂Te₃.", "With spin–orbit coupling a gap in r²SCAN+rVV10 is usually too narrow, unless the bands are inverted, so it needn't be nearer the real one than the gap without."], "caution": "Some of these results are doubtful; see the notes after them.", "structure": {"cell": {"a": 21.522, "b": 7.311, "c": 14.352}, "sites": [["Ba", "8f", 0, 0.189, 0.1459], ["Ba", "16g", 0.174, 0.1971, 0.8715], ["Al", "8d", 0.4145, 0, 0], ["Bi", "8f", 0, 0.2072, 0.3957], ["Bi", "16g", 0.1599, 0.2037, 0.6214]], "relaxed_in": "r²SCAN+rVV10", "starting_structure": "a calculated one from the Alexandria database"}, "values": {"refractive_index_at_589_nm": null, "onset_of_direct_absorption_at_1_per_μm_eV": null}, "ground_state": {"method": "r²SCAN+rVV10", "program": "dft", "energy_above_hull_meV_per_atom": 0, "magnetic_order": "none"}, "notes_on_the_results": {"notes": ["Since the unshifted direct gap with the coupling is so narrow, none of the figures in these notes is given as a value.", "Every transition is moved up by 0.17 eV, which without the coupling would make the least direct gap 0.76 eV, as in HSE06. The coupling narrows r²SCAN's least direct gap by 0.48 eV, to 0.11 eV, which the shift makes 0.28 eV. It narrows r²SCAN's band gap by 0.48 eV, and the same change turns the 0.76 eV in HSE06 into 0.28 eV.", "Averaged over polarisations, absorption reaches 1 per μm (10⁴ cm⁻¹) at 0.58 eV, which is 0.30 eV above the band gap of 0.28 eV, and 10 per μm at 1.32 eV. At 589 nm (2.10 eV) it is 30 per μm.", "Some polarisation reaches 1 per μm at 0.49 eV, and at 0.73 eV all of them do, a spread of 0.24 eV. By axis, it is first reached at 0.73 eV along a, 0.59 eV along b and 0.49 eV along c.", "Up to 7 eV, the mean ε₂, smoothed by 0.1 eV, has a peak of 11 at 3.6 eV.", "With the ions held, the mean permittivity is 12.70 in the static limit, for a long-wave index of 3.56 and a birefringence of 0.191. At 589 nm the mean refractive index is 3.40 (3.37 along a, 3.47 along b and 3.38 along c), with a birefringence of 0.100. That photon's energy lies above the direct gap, so the index there is the real part of a complex one, and can change fast with the wavelength. The mean index doesn't rise from 656 nm to 486, where it is 3.55 and 3.30, so it has no Abbe number.", "Sunlight (AM1.5G) offers 69.0 mA/cm² above the band gap of 0.28 eV, of which a film 500 nm thick on a mirror, with no reflection at its front, absorbs 63.5. With only the radiative loss of a perfect absorber with that gap, the film's efficiency would be 3.7%.", "Without the coupling, by the same functional and shift, absorption would reach 1 per μm at 1.03 eV, which is 0.27 eV above its band gap of 0.76 eV; the spread between polarisations would be 0.13 eV; at 589 nm the absorption would be 25 per μm and the index 3.75; the film's efficiency would be 20.9%.", "The shift exceeds the unshifted direct gap with the coupling, so the strength of the absorption near the edge is uncertain. With the coupling the unshifted direct gap is under 0.15 eV. In this sum one k-point at so narrow a gap stands for its whole cell of the mesh, or is missed, so the absorption near the edge and the permittivity can be out several times over."], "on_the_method": {"known_error": "Our tests don't cover a spectrum that fails its checks."}}, "run_times": {"this_property": ["r²SCAN single point (28 atoms, 12 k-points): 18 s on 4 vCPUs (AMD EPYC).", "r²SCAN single point (28 atoms, 45 k-points): 12 s on 16 vCPUs (AMD EPYC).", "r²SCAN single point with band energies, 2 runs (28 atoms, 24 k-points): 15 s (bands at 4 k-points) and 37 s (bands at 49 k-points) on 16 vCPUs (AMD EPYC).", "HSE06 single point with band energies (28 atoms, 6 k-points, bands at 4 k-points): 29 s on 32 vCPUs (AMD EPYC).", "r²SCAN+SOC single point with band energies (28 atoms, 16 k-points, with a search for the band edges over many further k-points): 58 s on 16 vCPUs (AMD EPYC).", "r²SCAN+SOC ground state and band symmetries (28 atoms, 32 k-points): 16 min on 16 vCPUs (AMD EPYC).", "r²SCAN+SOC single point with independent-particle optics (28 atoms, 36 k-points, 288-point k-mesh for the optics, 806 bands): 29 min on 16 vCPUs (AMD EPYC).", "r²SCAN single point with independent-particle optics, 2 runs (28 atoms, 403 bands): 1.9 min (45 k-points, k·p interpolation between the k-points) and 4.0 min (36 k-points, 288-point k-mesh for the optics) on 16 vCPUs (AMD EPYC).", "Together these used 14 vCPU-hours."]}}